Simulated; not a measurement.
{"formula": "CsRbK2OI2", "space_group": "I4mm", "property": "refractive index and optical absorption", "method": {"name": "r²SCAN+rVV10 by independent particles, moved to HSE06's gap, without excitons, local fields, phonons or spin–orbit coupling", "program": "dft", "known_error": "In our tests on 54 crystals with direct gaps over 1.2 eV, it missed the refractive index measured below the gap by 3% on average, while Abbe numbers were about a quarter too high, and absorption near the edge was often only half the measured."}, "notes": ["If p, d or f levels of I form a band edge, spin–orbit coupling mixes them, which can brighten a weak or forbidden transition, though not one that parity forbids, and can shrink the spread between polarisations.", "The onsets share the error of HSE06's gap. In our tests on 150 semiconductors to which it gave 1 to 4 eV, HSE06 missed the measured gap by 0.3 eV on average, and was up to about 1 eV too narrow in ionic ones.", "The remaining notes are on the crystal's structure and ground state.", "The gap in r²SCAN+rVV10 is typically 20 to 30% too narrow, by our tests."], "values": {"refractive_index_at_long_wavelengths": 1.72, "electronic_permittivity": 2.97, "refractive_index_at_589_nm": 1.77, "refractive_index_at_589_nm_by_polarisation": {"across c": 1.75, "along c": 1.83}, "birefringence_at_long_wavelengths": 0.059, "birefringence_at_589_nm": 0.082, "abbe_number": null, "onset_of_direct_absorption_at_1_per_μm_eV": 2.73, "onset_above_band_gap_eV": 0.16, "onset_of_direct_absorption_at_10_per_μm_eV": 4.42, "direct_absorption_at_589_nm_per_μm": 0, "efficiency_of_an_ideal_solar_cell_0.5_μm_thick_by_direct_absorption_percent": 7.3}, "structure": {"cell": {"a": 5.37, "c": 18.203}, "sites": [["Cs", "2a", 0, 0, 0], ["Rb", "2a", 0, 0, 0.2987], ["K", "4b", 0, 0.5, 0.1503], ["O", "2a", 0, 0, 0.1515], ["I", "2a", 0, 0, 0.5114], ["I", "2a", 0, 0, 0.7851]], "relaxed_in": "r²SCAN+rVV10", "starting_structure": "a calculated one from the Open Quantum Materials Database"}, "ground_state": {"method": "r²SCAN+rVV10", "program": "dft", "energy_above_hull_meV_per_atom": 3, "magnetic_order": "none"}, "notes_on_the_results": {"notes": ["Every transition is moved up by 0.81 eV, which makes the least direct gap 2.57 eV, as in HSE06. That is also its band gap.", "The transition across r²SCAN+rVV10's least direct gap, at Γ, is weak: its Kane energy 2|p|²/m is 0.25 eV, as a mean over polarisations (0.38 across c and 0.00 along c). That is summed over the 2 transitions within about 0.03 eV of the lowest. The first transition at that point whose mean Kane energy is 1 eV or more lies 3.00 eV higher.", "Some polarisation reaches 1 per μm at 2.69 eV, and at 3.17 eV all of them do, a spread of 0.48 eV. By axis, it is first reached at 3.17 eV across c and 2.69 eV along c.", "Up to 10 eV, the mean ε₂, smoothed by 0.1 eV, has peaks of 0.74 at 4.5 eV, 4.5 at 7.2 eV and 4.6 at 8.1 eV.", "The mean index rises by 0.0564 from 656 to 486 nm, for an Abbe number of 13.7, which doesn't count, since the crystal absorbs at or near those wavelengths.", "Sunlight (AM1.5G) offers 5.4 mA/cm² above the band gap of 2.57 eV, of which a film 500 nm thick on a mirror, with no reflection at its front, absorbs 3.5. With only the radiative loss of a perfect absorber with that gap, a film's efficiency would be 7.3%."]}, "run_times": {"this_property": ["HSE06 single point with band energies (7 atoms, 75 k-points, bands at 4 k-points): 21 s on 16 vCPUs (AMD EPYC).", "r²SCAN+rVV10 single point with independent-particle optics (7 atoms, 64 k-points, 83 bands, k·p interpolation between the k-points): 66 s on 4 vCPUs (Intel Xeon).", "r²SCAN+rVV10 single point with independent-particle optics (7 atoms, 64 k-points, 1 k-point for the optics, 16 empty bands): 44 s on 4 vCPUs (Intel Xeon).", "Together these used 13 vCPU-minutes."]}}